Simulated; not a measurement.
{"film": "amorphous GeSe₂", "guest": "Co", "charge": "0", "method": "Plane-wave PAW DFT in our DFT code, at Γ, in fixed periodic cells with one added atom of the guest. Many starts were proposed by a learned potential, and r²SCAN found every structure here, with a cutoff of 330 eV, coarse grids and a held total spin. Energies are single points at those structures, with a free spin and the program's search for lower electronic states, in r²SCAN, r²SCAN+rVV10 and PBEsol at 570 eV, and in HSE06 and DD-PBE0 at 510 eV. (The cutoffs are smooth, and the program's warnings quote their upper ends, 10% higher.) Another method may prefer another site, spin or path than r²SCAN's. DD-PBE0 is PBE0 with 1/ε∞ of exact exchange, here 0.18. A full shell with a wide gap was tested for a magnetic state only in r²SCAN. There is no spin–orbit coupling, and no thermal or zero-point term. A cell's highest filled and lowest empty Kohn–Sham levels are given where they lie at the guest, shifted for its images, which can put them outside the gap.", "cells": "The film is modelled by 6 periodic cells, with no surface, which were chosen from 10 for a low energy and a wide gap. First a learned NEP potential quenched them from the melt at a median rate of about 0.5 K/ps under 0.3 GPa, and the learned PET-MAD-S 1.6 annealed those. r²SCAN, in an earlier build of our DFT code, then aged each by keeping whichever of over 100 local disturbances lowered it, and r²SCAN+rVV10 relaxed it to zero stress. This record uses 3 of them. ", "check_against_measurements": "This film and charge haven't been checked. In the method's main check, which it missed, singly charged ions' barriers in SiO₂ and As₂Se₃ were about a quarter too low. Six looser comparisons were from 56% too low to 31% too high, and four disputed or doubtful measurements were missed by factors of 2 to 9.", "known_errors": "Cells' barriers scatter by a median 21% of their mean. A missed chain leaves a barrier too high, and a missed site too low. Searched twice as hard from another seed, 11 barriers under 2.8 eV moved by a mean of 7% (37% at worst). Higher ones are usually too high: 11 moved by a mean of 12% (39% at worst), mostly downwards. The RPA, at r²SCAN's structures, differed from 113 full shells' barriers by a mean of 4%, and VASP's r²SCAN from 14 barriers by 1%. In cells four times as large, 9 barriers at charge +1 moved by a mean of 1.4%, and 3 other saddles weren't found again. Real films have rarer and deeper traps, and other defects, than a few small cells do.", "film_alone": {"atoms_in_a_cell": {"Ge": 34, "Se": 68}, "density_g_per_cm3": 4.15, "r²SCAN_permittivity_at_Γ_as_a_median_of_three_cells": {"static": 7.86, "optical": 5.7}, "flaws_summed_over_these_cells": {"Ge with 2 bonds": 5, "Ge with 3 bonds": 3, "Se with 3 bonds": 4, "Se with 1 bonds": 1}}, "definitions": "A cell's barrier is the highest top on the lowest chain of hops found that takes the guest from its lowest site to a site at least 10 Å away, and counts from the lowest site. The search, in r²SCAN, pulled the guest from the low sites in many directions, ran elastic bands between some of them, converged the saddles that mattered, and relaxed to both sides of each. The other methods were run only at the first site and r²SCAN's one or two highest tops, so they can miss their own highest. It's that atom's own barrier, with no field and no other defect. The charge is the whole cell's, and the barrier has no correction for its images. The film's strain energy is that of its atoms as they stand, with the guest taken away, over the untouched film. Its lasting change compares the last site with the first, each emptied and relaxed. Two of the film's atoms count as bonded up to 0.33 Å over their covalent radii's sum, unless both are Si, Ge, B or P and they share two or more N, O or C neighbours. A bond is listed as broken or made only if their distance also changes by over 0.5 Å, and a metal's contacts with metals, Si or Ge aren't listed.", "this_charge's_mean_energy_over_the_stablest_at_mid-gap_eV": {"r²SCAN": 0.0, "HSE06": 0.0}, "mean_barrier_eV": {"r²SCAN": 1.7, "r²SCAN+rVV10": 1.68, "PBEsol": 1.84, "HSE06": 1.68, "DD-PBE0": 1.68}, "methods_spread_percent_of_r²SCAN's": 9, "methods_agree_on_the_cells'_order": false, "rates": {"about": "log₁₀ of the rate a second of such a move, from each method's mean barrier, with an assumed prefactor of 10¹³ a second, no field, and the film and the charge unchanged. An error of 0.2 eV is 1.5 powers of ten at 400 °C.", "100 °C": {"r²SCAN": -10.0, "r²SCAN+rVV10": -9.7, "PBEsol": -11.9, "HSE06": -9.7, "DD-PBE0": -9.7, "r²SCAN's_slowest_and_fastest_cells": [-12.5, -8.1]}, "400 °C": {"r²SCAN": 0.3, "r²SCAN+rVV10": 0.4, "PBEsol": -0.8, "HSE06": 0.4, "DD-PBE0": 0.4, "r²SCAN's_slowest_and_fastest_cells": [-1.1, 1.3]}}, "by_cell": {"cell 1": {"search": "176 pulls and 5 bands met 146 sites and 16 converged saddles, in 9,857 force calls, of which the last 4,006 gained little or nothing.", "barrier_eV": {"r²SCAN": 1.89, "r²SCAN+rVV10": 1.88, "PBEsol": 2.33, "HSE06": 1.6, "DD-PBE0": 1.74}, "r²SCAN": {"lowest_site": {"film's_bonds_changed": {"broken": {"Ge–Se": 1}, "made": {"Ge–Se": 1}}, "neighbours_Å": "Se 2.31, Ge 2.31, Ge 2.33, Se 2.37, Se 2.46", "guest's_Bader_charge_e": 0.35, "cell's_moment_μB": 1.0, "guest's_Hirshfeld_moment_μB": 0.9, "film's_strain_energy_eV": 1.39, "atoms_within_3.6_Å_of_the_guest_xyz": "Se 0.17 -2.29 0.20; Ge -0.11 0.33 2.28; Ge -2.32 -0.25 -0.10; Se -0.07 2.36 -0.19; Se 1.15 0.08 -2.18; Ge -1.09 0.76 -3.24; Se -2.28 -1.36 -2.29; Ge -1.43 -2.69 1.88"}, "highest_top": {"distance_from_the_lowest_site_Å": 10.1, "film's_bonds_changed_since_then": {"broken": {"Ge–Se": 1}, "made": {"Ge–Ge": 1, "Ge–Se": 2}}, "neighbours_Å": "Ge 2.40, Se 2.54, Se 2.55, Se 2.58, Se 2.62, Ge 2.77", "guest's_Bader_charge_e": 0.6, "cell's_moment_μB": 1.0, "guest's_Hirshfeld_moment_μB": 1.91, "film's_strain_energy_eV": 1.12, "atoms_within_3.6_Å_of_the_guest_xyz": "Ge 0.56 1.68 -1.62; Se 0.10 -1.33 2.16; Se 2.29 1.13 0.10; Se -1.81 -1.62 -0.87; Se -1.62 1.99 -0.55; Ge -2.27 -0.65 1.44; Ge -2.87 0.30 -1.72; Se 0.81 0.11 -3.33; Se 2.08 -2.70 -0.79"}, "hops": [{"top_eV": 1.59, "top_is": "the highest point of a pull or a band, as no saddle converged", "neighbours_at_the_top_Å": "Se 2.31, Ge 2.39, Se 2.42, Se 2.72", "next_site_eV": 1.41, "neighbours_there_Å": "Se 2.33, Ge 2.36, Se 2.48, Se 2.50", "guest_moves_Å": 1.8, "film's_largest_move_Å": 1.3}, {"top_eV": 1.81, "neighbours_at_the_top_Å": "Se 2.32, Ge 2.32, Se 2.42", "next_site_eV": 0.75, "neighbours_there_Å": "Ge 2.22, Se 2.34, Se 2.37, Se 2.51", "guest_moves_Å": 2.2, "film's_largest_move_Å": 1.2, "lesser_sites_passed": 1}, {"top_eV": 1.28, "neighbours_at_the_top_Å": "Ge 2.30, Se 2.33, Se 2.37, Se 2.66", "next_site_eV": 0.62, "neighbours_there_Å": "Ge 2.27, Se 2.35, Se 2.46, Se 2.47, Se 2.53", "guest_moves_Å": 2.4, "film's_largest_move_Å": 0.5, "lesser_sites_passed": 1}, {"top_eV": 1.63, "neighbours_at_the_top_Å": "Se 2.40, Se 2.42, Se 2.47, Se 2.71", "next_site_eV": 1.01, "neighbours_there_Å": "Se 2.43, Se 2.48, Se 2.50, Se 2.59, Se 2.69", "guest_moves_Å": 4.4, "film's_largest_move_Å": 1.2, "lesser_sites_passed": 2}, {"top_eV": 1.72, "top_is": "the highest point of a pull or a band, as no saddle converged", "neighbours_at_the_top_Å": "Se 2.51, Se 2.54, Ge 2.55, Se 2.62, Se 2.77, Se 2.89", "next_site_eV": 1.37, "neighbours_there_Å": "Se 2.42, Se 2.44, Se 2.44, Se 2.58", "guest_moves_Å": 1.8, "film's_largest_move_Å": 1.5, "lesser_sites_passed": 1}, {"top_eV": 1.89, "neighbours_at_the_top_Å": "Ge 2.40, Se 2.54, Se 2.55, Se 2.58, Se 2.62, Ge 2.77", "next_site_eV": 1.43, "neighbours_there_Å": "Se 2.42, Se 2.47, Se 2.49, Se 2.70, Se 2.71", "guest_moves_Å": 4.1, "film's_largest_move_Å": 0.6, "lesser_sites_passed": 3}], "film's_bonds_changed_at_the_end": {"broken": {"Ge–Se": 2}, "made": {"Ge–Ge": 1, "Ge–Se": 2}}, "lasting_change_in_the_film_eV": -0.17}}, "cell 2": {"search": "122 pulls and 10 bands met 124 sites and 22 converged saddles, in 8,048 force calls, of which the last 4,653 gained little or nothing.", "barrier_eV": {"r²SCAN": 1.56, "r²SCAN+rVV10": 1.56, "PBEsol": 1.84, "HSE06": 1.5, "DD-PBE0": 1.52}, "r²SCAN": {"lowest_site": {"film's_bonds_changed": {"broken": {"Se–Se": 1}, "made": {"Ge–Se": 1}}, "neighbours_Å": "Ge 2.30, Se 2.37, Se 2.40, Se 2.49, Se 2.50", "guest's_Bader_charge_e": 0.48, "cell's_moment_μB": 1.0, "guest's_Hirshfeld_moment_μB": 1.2, "lowest_empty_level": {"share_on_the_guest": 0.22}, "film's_strain_energy_eV": 1.05, "atoms_within_3.6_Å_of_the_guest_xyz": "Ge 1.35 1.28 1.36; Se -0.91 1.56 -1.53; Se -1.29 -1.66 -1.16; Se 0.65 -1.03 2.17; Se 2.16 -0.69 -1.06; Se -2.66 0.20 1.63; Ge 2.17 -2.22 0.79; Ge -2.98 1.66 -0.24; Ge -2.97 -1.93 0.63"}, "highest_top": {"distance_from_the_lowest_site_Å": 8.8, "film's_bonds_changed_since_then": "none", "neighbours_Å": "Ge 2.28, Se 2.35, Se 2.38, Se 2.45, Ge 2.73", "guest's_Bader_charge_e": 0.56, "cell's_moment_μB": 3.0, "guest's_Hirshfeld_moment_μB": 1.9, "film's_strain_energy_eV": 1.7, "atoms_within_3.6_Å_of_the_guest_xyz": "Ge -1.07 1.99 -0.32; Se 1.09 1.41 -1.53; Se -0.98 -2.14 -0.38; Se -1.15 0.71 2.04; Ge -1.07 -1.66 1.89; Se 2.76 0.67 2.01"}, "hops": [{"top_eV": 0.94, "top_is": "the highest point of a pull or a band, as no saddle converged", "neighbours_at_the_top_Å": "Se 2.46, Se 2.48, Ge 2.49, Se 2.50, Ge 2.65, Se 2.87, Se 2.94", "next_site_eV": 0.76, "neighbours_there_Å": "Ge 2.30, Se 2.38, Se 2.43, Se 2.59, Se 2.62, Ge 2.64", "guest_moves_Å": 2.4, "film's_largest_move_Å": 0.4}, {"top_eV": 1.37, "neighbours_at_the_top_Å": "Se 2.34, Se 2.41, Se 2.45", "next_site_eV": 1.04, "neighbours_there_Å": "Se 2.42, Se 2.44, Se 2.45, Se 2.51", "guest_moves_Å": 4.0, "film's_largest_move_Å": 0.6, "lesser_sites_passed": 1}, {"top_eV": 1.38, "neighbours_at_the_top_Å": "Se 2.40, Se 2.40, Se 2.45, Se 2.50, Ge 2.80", "next_site_eV": 1.0, "neighbours_there_Å": "Ge 2.26, Se 2.29, Se 2.37, Se 2.41, Se 2.64", "guest_moves_Å": 0.6, "film's_largest_move_Å": 1.5}, {"top_eV": 1.4, "neighbours_at_the_top_Å": "Ge 2.20, Se 2.25, Se 2.30, Se 2.38, Ge 2.90", "next_site_eV": 0.86, "neighbours_there_Å": "Ge 2.25, Se 2.27, Se 2.45, Se 2.52, Ge 2.52, Se 2.79", "guest_moves_Å": 2.6, "film's_largest_move_Å": 1.5, "lesser_sites_passed": 3}, {"top_eV": 1.46, "neighbours_at_the_top_Å": "Ge 2.26, Se 2.34, Se 2.38, Se 2.58, Se 2.86", "next_site_eV": 0.74, "neighbours_there_Å": "Se 2.38, Se 2.41, Se 2.49, Se 2.51, Ge 2.97", "guest_moves_Å": 2.9, "film's_largest_move_Å": 0.8, "lesser_sites_passed": 4}, {"top_eV": 1.56, "neighbours_at_the_top_Å": "Ge 2.28, Se 2.35, Se 2.38, Se 2.45, Ge 2.73", "next_site_eV": 0.82, "neighbours_there_Å": "Ge 2.34, Se 2.40, Se 2.42, Se 2.48, Se 2.62", "guest_moves_Å": 4.4, "film's_largest_move_Å": 0.9, "lesser_sites_passed": 3}], "film's_bonds_changed_at_the_end": "none", "lasting_change_in_the_film_eV": 0.0}}, "cell 3": {"search": "10 paths that a learned potential proposed, 137 pulls and 12 bands met 131 sites and 22 converged saddles, in 9,541 force calls, of which the last 4,064 gained little or nothing.", "barrier_eV": {"r²SCAN": 1.64, "r²SCAN+rVV10": 1.58, "PBEsol": 1.35, "HSE06": 1.95, "DD-PBE0": 1.8}, "r²SCAN": {"lowest_site": {"film's_bonds_changed": {"broken": {"Se–Se": 1}}, "neighbours_Å": "Se 2.37, Se 2.39, Se 2.40, Se 2.60", "guest's_Bader_charge_e": 0.79, "cell's_moment_μB": 3.0, "guest's_Hirshfeld_moment_μB": 2.38, "highest_filled_level": {"share_on_the_guest": 0.52}, "film's_strain_energy_eV": 1.85, "atoms_within_3.6_Å_of_the_guest_xyz": "Se -0.98 0.03 2.16; Se -1.78 -0.42 -1.54; Se 1.77 1.55 -0.47; Se 1.40 -2.10 -0.63; Ge -0.71 -2.43 -1.74; Ge -1.59 2.23 1.92; Ge 3.14 0.76 1.18; Se -1.56 3.17 -0.29"}, "highest_top": {"distance_from_the_lowest_site_Å": 4.2, "film's_bonds_changed_since_then": {"made": {"Se–Se": 1}}, "neighbours_Å": "Se 2.29, Se 2.39, Se 2.47, Se 2.49", "guest's_Bader_charge_e": 0.69, "cell's_moment_μB": 3.0, "guest's_Hirshfeld_moment_μB": 2.13, "film's_strain_energy_eV": 1.53, "atoms_within_3.6_Å_of_the_guest_xyz": "Se 1.07 0.76 -1.88; Se -1.89 1.35 0.56; Se 2.07 1.20 0.61; Se -0.91 -2.32 -0.14; Ge -0.86 2.39 2.41"}, "hops": [{"top_eV": 1.47, "neighbours_at_the_top_Å": "Se 2.29, Se 2.32, Se 2.93", "next_site_eV": 0.99, "neighbours_there_Å": "Se 2.31, Se 2.39, Se 2.50, Se 2.61", "guest_moves_Å": 4.0, "film's_largest_move_Å": 1.6, "lesser_sites_passed": 1}, {"top_eV": 1.64, "neighbours_at_the_top_Å": "Se 2.29, Se 2.39, Se 2.47, Se 2.49", "next_site_eV": 0.25, "neighbours_there_Å": "Se 2.34, Se 2.38, Se 2.45, Se 2.51", "guest_moves_Å": 4.1, "film's_largest_move_Å": 2.8, "lesser_sites_passed": 2}, {"top_eV": 1.51, "neighbours_at_the_top_Å": "Se 2.31, Se 2.35, Se 2.57, Ge 2.76, Se 2.86", "next_site_eV": 0.86, "neighbours_there_Å": "Se 2.30, Ge 2.37, Se 2.39, Se 2.50, Se 2.70", "guest_moves_Å": 1.6, "film's_largest_move_Å": 2.1}, {"top_eV": 1.33, "neighbours_at_the_top_Å": "Se 2.25, Ge 2.36, Se 2.49, Se 2.49", "next_site_eV": 1.14, "neighbours_there_Å": "Se 2.27, Ge 2.39, Se 2.43, Se 2.54", "guest_moves_Å": 0.8, "film's_largest_move_Å": 1.5}, {"top_eV": 1.4, "neighbours_at_the_top_Å": "Se 2.26, Ge 2.38, Se 2.39", "next_site_eV": 0.97, "neighbours_there_Å": "Se 2.35, Ge 2.47, Se 2.55, Se 2.63, Se 2.65, Ge 2.96", "guest_moves_Å": 2.2, "film's_largest_move_Å": 0.9}, {"top_eV": 1.58, "neighbours_at_the_top_Å": "Se 2.33, Se 2.40, Se 2.48, Se 2.78", "next_site_eV": 1.36, "neighbours_there_Å": "Se 2.31, Se 2.38, Se 2.43, Se 2.56, Ge 2.94", "guest_moves_Å": 3.0, "film's_largest_move_Å": 1.2, "lesser_sites_passed": 2}], "film's_bonds_changed_at_the_end": {"broken": {"Ge–Se": 1}, "made": {"Se–Se": 1}}, "lasting_change_in_the_film_eV": 0.0}}}, "doubts": ["Some of these results are doubtful; see the notes after them."], "notes_on_the_results": {"doubts": ["At the highest top in cell 1, in PBEsol, a hole lies in the film, or in a new bond between its anions.", "At the highest top in cell 1, in r²SCAN, r²SCAN+rVV10, HSE06 and DD-PBE0, much of the spin lies in the film, away from the guest.", "At the lowest site in cell 1, the guest binds to or undoes a flaw of the cell's own (Ge with 2 bonds), which may hold some of the charge, and may be rarer in a real film.", "At the highest top in cell 2, in r²SCAN, r²SCAN+rVV10, PBEsol, HSE06 and DD-PBE0, much of the spin lies in the film, away from the guest.", "At the highest top in cell 2, the state in r²SCAN, r²SCAN+rVV10, PBEsol, HSE06 and DD-PBE0 has a moment of about 3 μB, but the structure was found with 1.", "At the lowest site in cell 2, the guest binds to or undoes a flaw of the cell's own (Ge with 2 bonds), which may hold some of the charge, and may be rarer in a real film.", "At the highest top in cell 3, in PBEsol, a hole lies in the film, or in a new bond between its anions.", "At the highest top in cell 3, in HSE06 and DD-PBE0, much of the spin lies in the film, away from the guest.", "At the highest top in cell 3, the state in PBEsol, HSE06 and DD-PBE0 has a moment of about 1 μB, but the structure was found with 3.", "At the highest top in cell 3, the program questions the state or energy in PBEsol, HSE06 and DD-PBE0 (changed_orbitals).", "At the lowest site in cell 3, the guest binds to or undoes a flaw of the cell's own (Se with 1 bonds), which may hold some of the charge, and may be rarer in a real film."]}, "run_times": ["further relaxations at one charge, in r²SCAN at the searches' cutoff, in our DFT code, 3 runs (103 atoms): 322 to 378 s each on one H200.", "a stretch of the search for hops, in r²SCAN at the searches' cutoff, in our DFT code, 4 runs (103 atoms): 1,394 to 3,652 s each on one H200.", "single points in r²SCAN, with the search for lower states, in our DFT code, 10 runs (102 to 103 atoms): 312 to 2,874 s each on 8 vCPUs (AMD EPYC, Intel Xeon).", "single points in r²SCAN, then r²SCAN+rVV10, then PBEsol, with the search for lower states, in our DFT code, 9 runs (103 atoms): 506 to 3,077 s each on 8 vCPUs (AMD EPYC, Intel Xeon).", "single points in HSE06, then DD-PBE0, with the search for lower states, in our DFT code, 8 runs (103 atoms): 1,446 to 14,072 s each on 16 vCPUs (AMD EPYC, Intel Xeon, Intel Xeon 6975P-C).", "single points in HSE06, then DD-PBE0, with the search for lower states, in our DFT code (103 atoms): 133 s on one H100.", "relaxations of the film with the guest taken out, in r²SCAN at the searches' cutoff, in our DFT code, 3 runs (102 atoms): 520 to 624 s each on 4 vCPUs (AMD EPYC).", "bands that could complete a lower chain, in r²SCAN at the searches' cutoff, in our DFT code, 2 runs (103 atoms): 177 to 183 s each on one H100.", "searches for saddles and their ends with a learned potential, and not DFT, 2 runs (103 atoms): 617 to 643 s each on one shared H100.", "saddles from proposed paths, in r²SCAN at the searches' cutoff, in our DFT code (103 atoms): 727 s on one H200."]}